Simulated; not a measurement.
{"formula": "Ag2GeO3", "space_group": "P2_12_12_1", "property": "Seebeck coefficient against doping and temperature", "of": {"carriers": "holes"}, "method": {"name": "Boltzmann equation at a constant relaxation time, on r²SCAN's bands with spin–orbit coupling", "program": "The DFT code and BoltzTraP2 26.3.1", "known_error": "In our tests on 18 doped crystals with gaps under 1 eV in r²SCAN, it missed 76 measured coefficients by 24 μV/K in the median, and nine in ten by under 100. Our checks add no k-points between the lines that a note describes, so a value can occasionally be off by several times what they show, above all where many bands cross near an edge, as in a supercell."}, "notes": ["The undoped values hang on the gap, and the coefficient above all on the assumption that electrons and holes have the same relaxation time. At 300 K they hold only for a perfect crystal, since a real one's defects can outnumber so few carriers.", "Each mass is that of one parabolic band with as many holes and the same conductivity or Seebeck coefficient. Those are of the holes alone, and count the undoped crystal's own among them.", "The values without an axis are for grains of all orientations side by side.", "While one sign of carrier conducts, the coefficient depends on how the relaxation time changes with energy, and not on its length. The second set of values has scattering in proportion to the density of states, which in doped crystals missed measurements by more, nearly always falling short, and sometimes had the wrong sign.", "Doping only moves the Fermi level in the static crystal's bands, which is crude at 10²¹ per cm³. Phonon drag and polarons are left out, and whether the crystal can be so doped or so heated isn't calculated.", "The remaining notes are on the crystal's structure and ground state.", "r²SCAN puts Cu's and Ag's filled d levels too high, so such a compound's gap is typically 0.8 to 1.5 eV too narrow, and can close."], "caution": "Some of these results are doubtful; see the notes after them.", "values": {"net_doping_per_cm3": [1e+18, 1e+19, 1e+20, 1e+21], "seebeck_coefficient_microvolt_per_K": {"300 K": [600, 403, 214, 73], "600 K": [-246, 290, 313, 141], "900 K": [-240, -211, 206, 187]}, "seebeck_coefficient_with_scattering_by_density_of_states_microvolt_per_K": {"300 K": [526, 335, 146, -1], "600 K": [-411, -316, 204, 60], "900 K": [-279, -299, -290, 76]}, "seebeck_coefficient_by_axis_microvolt_per_K": {"a": {"300 K": [607, 411, 222, 79], "600 K": [-208, 326, 315, 136], "900 K": [-227, -191, 222, 173]}, "b": {"300 K": [590, 392, 203, 62], "600 K": [-132, 374, 314, 151], "900 K": [-194, -138, 283, 208]}, "c": {"300 K": [610, 414, 224, 77], "600 K": [-353, null, 308, 133], "900 K": [-278, -276, 59, 169]}}, "conductivity_over_relaxation_time_1e18_per_ohm_m_s": {"300 K": [0.016, 0.15, 1.4, 8.5], "600 K": [0.11, 0.11, 0.83, 6.2], "900 K": [0.93, 0.76, 0.7, 4.6]}, "conductivity_over_relaxation_time_by_axis_1e18_per_ohm_m_s": {"a": {"300 K": [0.018, 0.18, 1.7, 11], "600 K": [0.12, 0.13, 1.0, 7.8], "900 K": [0.95, 0.78, 0.81, 5.5]}, "b": {"300 K": [0.02, 0.2, 1.8, 9.4], "600 K": [0.086, 0.12, 1.0, 7.2], "900 K": [0.7, 0.6, 0.79, 5.8]}, "c": {"300 K": [0.0085, 0.084, 0.8, 5.3], "600 K": [0.13, 0.082, 0.48, 3.6], "900 K": [1.2, 0.91, 0.5, 2.6]}}, "undoped_seebeck_coefficient_microvolt_per_K": {"300 K": -413, "600 K": -299, "900 K": -242}, "undoped_seebeck_coefficient_with_scattering_by_density_of_states_microvolt_per_K": {"300 K": -726, "600 K": -397, "900 K": -277}, "undoped_seebeck_coefficient_by_axis_microvolt_per_K": {"a": {"300 K": null, "600 K": -271, "900 K": -229}, "b": {"300 K": -149, "600 K": -215, "900 K": -198}, "c": {"300 K": null, "600 K": -370, "900 K": -277}}, "undoped_conductivity_over_relaxation_time_1e18_per_ohm_m_s": {"300 K": 0.00076, "600 K": 0.13, "900 K": 0.96}, "undoped_conductivity_over_relaxation_time_by_axis_1e18_per_ohm_m_s": {"a": {"300 K": null, "600 K": 0.13, "900 K": 0.97}, "b": {"300 K": 0.00059, "600 K": 0.097, "900 K": 0.72}, "c": {"300 K": null, "600 K": 0.16, "900 K": 1.2}}, "undoped_carriers_of_each_sign_per_cm3": {"300 K": 1.1e+16, "600 K": 2e+18, "900 K": 1.5e+19}, "fermi_level_below_the_valence_band_top_eV": {"300 K": [-0.12, -0.06, 0.01, 0.1], "600 K": [-0.26, -0.19, -0.07, 0.07], "900 K": [-0.33, -0.3, -0.18, 0.01]}, "conductivity_mass_in_electron_masses": {"300 K": [1.8, 1.8, 2.0, 3.3], "600 K": [3.3, 3.3, 3.4, 4.5], "900 K": [5.1, 5.1, 5.2, 6.1]}, "seebeck_mass_in_electron_masses": {"300 K": [2.3, 2.3, 2.3, 2.5], "600 K": [2.7, 2.7, 2.7, 2.8], "900 K": [2.9, 2.9, 2.9, 2.9]}, "highest_power_factor_over_relaxation_time_1e10_W_per_m_K2_s": {"300 K": 7.1, "600 K": 13, "900 K": 16}, "doping_at_that_power_factor_per_cm3": {"300 K": 2e+20, "600 K": 6e+20, "900 K": 1e+21}, "seebeck_coefficient_at_that_power_factor_microvolt_per_K": {"300 K": 161, "600 K": 175, "900 K": 187}, "gap_of_these_bands_eV": 0.41}, "structure": {"cell": {"a": 4.655, "b": 6.985, "c": 10.569}, "sites": [["Ag", "4a", 0.0174, 0.1039, 0.2729], ["Ag", "4a", 0.0905, 0.1292, 0.6245], ["Ge", "4a", 0.019, 0.6319, 0.5646], ["O", "4a", 0.1516, 0.9154, 0.959], ["O", "4a", 0.1945, 0.6436, 0.7107], ["O", "4a", 0.2279, 0.3282, 0.9404]], "relaxed_in": "r²SCAN", "starting_structure": "a calculated one from the Materials Project"}, "ground_state": {"method": "r²SCAN", "program": "dft", "energy_above_hull_meV_per_atom": 15, "magnetic_order": "none"}, "notes_on_the_results": {"notes": ["The undoped crystal's own electrons and holes change the coefficient by 10 μV/K or more up to 10¹⁹ per cm³ at 600 K and up to 10²⁰ at 900 K, and the second set's often at heavier doping and lower temperature too. Those values, of which some even have their sign reversed, hang on the gap, and on giving electrons and holes the same relaxation time. r²SCAN usually makes a gap too narrow. HSE06 gives these bands a gap of 1.29 eV.", "The bands have a gap of 0.41 eV, against a gap of 0.43 eV without spin–orbit coupling.", "Within 0.3 eV of their top, the valence bands have maxima at a point near k = (0, 0.23, 0) (2 valleys), at a point near k = (0, 0.32, 0.5) (2 valleys, 0.12 eV lower), at a point near k = (0.02, 0.45, 0.08) (one valley, with one spin, 0.22 eV lower), at the zone-boundary point k = (0, 0.5, 0) (one valley, with one spin, 0.24 eV lower) and further off at other points. Here k is in the reciprocal axes of the conventional cell. Valleys with a barrier of under 15 meV between them count as one. Where the coupling parts the spins, a valley that is named for a point may lie beside it. Where two bands cross, the interpolation can make the crossing look like a valley.", "The sums count the calculated bands' states within 1.2 eV of the band edges, with BoltzTraP2's limit on the Fermi function's argument (fd._FD_XMAX) set to 60. For the second set, our script finds the mean squared velocity at each energy in bins of 0.005 meV, on up to eight randomly shifted k-meshes.", "BoltzTraP2 interpolated the bands from 340 k-points that symmetry leaves distinct, and misses further points near the edges by about 1 meV. The crystal's lattice planes lie up to 10.6 Å apart, so each k-point near a band edge was put on a line of 12 across the zone, at right angles to those planes. As a check, the sums were repeated with lines of half as many, and with a Fourier series that is smoother from one line to the next, each time with other random shifts. That changes the given tables of Seebeck coefficients and conductivities by 5% or less, with a coefficient's size taken as at least 86 μV/K and at most 500. Any that it changes by over 5%, or doesn't give, is null, as is an axis's coefficient wherever its conductivity is. So is any mass or power factor that rests on one, or itself changes by over 10%, or whose best doping isn't settled.", "The highest power factor is sought among the dopings of 10¹⁷ to 10²¹ per cm³ that give the coefficient the carriers' own sign, and leave the Fermi level within 0.5 eV of the gap. At 900 K it is still rising at one of those limits."]}, "run_times": {"this_property": ["r²SCAN+SOC single point with band energies, 5 runs (24 atoms, 48 k-points): from 59 s (bands at 30 k-points) to 5.0 min (bands at 106 k-points) on 16 vCPUs, summing to 14 min.", "BoltzTraP2, band interpolation and Boltzmann transport, 3 runs (24 atoms, 22 bands): from 10 s (243 irreducible k-points) to 15 s (340 irreducible k-points) on 4 vCPUs (AMD EPYC), summing to 37 s.", "BoltzTraP2, band interpolation and search for valleys (24 atoms, 22 bands, 133 irreducible k-points): 2 s on 4 vCPUs (Intel Xeon).", "Together these used 3.7 vCPU-hours."]}}